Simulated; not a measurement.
{"formula": "SrSn(PO4)2", "space_group": "C2/c", "property": "spin–orbit splittings at the band edges", "method": {"name": "r²SCAN with spin–orbit coupling", "program": "dft", "known_error": "In our tests on 11 semiconductors with no atom heavier than tellurium, r²SCAN's split-off energies were typically 5% under the measured ones (in Carrier and Wei, arXiv:cond-mat/0403409), while its gaps are usually too narrow, and its spin splittings have had only one test against measurement (Sakano et al., arXiv:1205.3005)."}, "notes": ["The bands, and so the gap, were made self-consistent with spin–orbit coupling, with no atom moved.", "The crystal has an inversion, which with time reversal keeps every level twofold, so no band's spins are split.", "Coordinates of k are in the reciprocal axes of the conventional cell.", "The remaining notes are on the crystal's structure and ground state.", "The gap in r²SCAN is typically 20 to 30% too narrow, by our tests."], "values": {"r²SCAN_gap_without_the_coupling_eV": 4.68, "r²SCAN_gap_with_the_coupling_eV": 4.68, "valence_top_at": "zone-boundary point k = (1, 0, 0)", "conduction_bottom_at": "Γ", "valence_spin_splitting_meV": 0, "valence_spin_splitting_coefficient_α_eV_Å": 0, "conduction_spin_splitting_meV": 0, "conduction_spin_splitting_coefficient_α_eV_Å": 0}, "measured": ["Measured on SrSn(PO4)2 (phase not stated): optical gap 3.76 eV (UV absorption edge, UV-Vis absorption)."], "structure": {"cell": {"a": 16.746, "b": 5.239, "c": 8.133, "beta": 115.98}, "sites": [["Sr", "4e", 0, 0.6795, 0.25], ["Sn", "4c", 0.25, 0.25, 0], ["P", "8f", 0.1415, 0.2383, 0.258], ["O", "8f", 0.0513, 0.2801, 0.1013], ["O", "8f", 0.1416, 0.0198, 0.8544], ["O", "8f", 0.1584, 0.459, 0.3983], ["O", "8f", 0.2209, 0.2296, 0.2127]], "relaxed_in": "r²SCAN", "starting_structure": "a measured one from the Crystallography Open Database"}, "ground_state": {"method": "r²SCAN", "program": "dft", "energy_above_hull_meV_per_atom": 0, "magnetic_order": "none"}, "notes_on_the_results": {"notes": ["Without the coupling, neither edge is a threefold level that lies clear of the other bands, so no split-off energy is given."]}, "run_times": {"this_property": ["r²SCAN+SOC single point with band energies (24 atoms, 36 k-points, with a search for the band edges): 5.6 min on 16 vCPUs (AMD EPYC)."]}}